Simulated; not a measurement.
{"material": "SrTiO₃/Ba₀.₅Pb₀.₅TiO₃ on SrTiO₃(001)", "family": "junctions of perovskite oxides", "design": {"substrate": "SrTiO3", "face": "001", "first": "SrTiO3", "second": "Ba0.5Pb0.5TiO3"}, "junction": "SrTiO₃/Ba₀.₅Pb₀.₅TiO₃ on SrTiO₃(001)", "structure": "perovskite", "substrate": "SrTiO₃", "face": "(001)", "method": {"program": "dft", "version": "0.2.0 for most permittivities and relaxations of superlattices", "settings": "PAW at 520 eV. Each layer is relaxed in r²SCAN as a strained bulk crystal. Its band edges are those of a dielectric-dependent hybrid, which is PBE0 with its share of exact exchange set once to the inverse of the layer's electronic permittivity in r²SCAN. r²SCAN adds the shifts from a finer k-mesh and from spin–orbit coupling. The potentials at the atoms of an r²SCAN superlattice line up the two layers, whose middles are held while the interfaces relax, and the barriers are the mean of its two interfaces'."}, "check_against_measurements": {"summary": "The barrier for holes was compared with five measured junctions (Schafranek et al., 2011; Treske et al., 2015; Baniecki et al., 2017; Kim et al., 2019; Hoffmann et al., 2026), which are too few for a verdict. Two of the five are photoemission values that their authors think 0.3 and 0.4 eV too small, and two more junctions were left out since laboratories disagree. Its mean error was 0.58 eV in a value, more than the measured values' mean size of 0.34 eV, and 0.43 eV in a change between two junctions, which beats predicting no change (0.73 eV) only through one of the five. Two barriers calculated as 1.1 eV were measured as 0.16 and 0.30 eV, and one calculated as −0.54 eV as 0.15 eV. HSE06, which hadn't been chosen beforehand, did better on the same five, with 0.37 eV in a value and 0.16 eV in a change. The barrier for electrons did worse than predicting no change, with a mean error of 1.2 eV on six junctions, whose values were derived from valence offsets and gaps, or from tunnelling fits that their authors call underestimates (Kim et al., 2017 and 2019; Cho et al., 2021). Alloys and the gaps are unchecked.", "properties": {"barrier for holes": {"bar": "missed, with too few cases, an error in a change of 0.43 eV, against a bar of 0.35 and 0.73 for predicting no change, and an error in a value of 0.58 eV, against a bar of 0.17", "least_change_taken_as_resolved": "0.75 eV"}}, "failed": {"barrier for electrons": "an error in a change of 0.83 eV, against a bar of 0.13 and 0.27 for predicting no change"}}, "warnings": "An alloy is one small ordered cell, the interfaces are undoped, and the atoms don't vibrate. Whether a layer could be grown, or would relax its strain, separate or take another structure, is untested. Each bulk layer keeps a centre of inversion, so a ferroelectric is calculated unpolarised. The superlattice's free planes can polarise. In five junctions with a titanate, barring their moves in the plane changed the r²SCAN line-up by up to 0.05 eV. Relaxed in the DFT code's r²SCAN, eleven alloys' lattice constants lay from 0.1% below to 0.8% above the interpolated ones, so an alloy's strains can be out by that much. Two B cations in equal amounts are in rock-salt order, whose gap may be far from a random alloy's. The layers share an AO plane at one interface and a BO₂ plane at the other, and the barriers are the mean of the two. Those planes leave no charge even where the cations' valences differ, so any electron gas is left out.", "definitions": "The barrier for electrons is the second layer's conduction edge less the first's, and that for holes is the first's valence edge less the second's. Of the four methods, the last is the result, and the only one that the check against measurements speaks of. The substrate only sets the lattice in the plane. Strain is positive under tension, against a lattice that in an alloy is interpolated linearly between calculated ones.", "barriers_from_the_first_layer_into_the_second_eV": {"r²SCAN": {"electrons": -0.086, "holes": -0.464}, "HSE06": {"electrons": -0.09, "holes": -0.743}, "dielectric-dependent hybrid": {"electrons": -0.174, "holes": -0.782}, "that hybrid with spin–orbit coupling": {"electrons": -0.191, "holes": -0.791}}, "calculated_alignment": "straddling (type I)", "layers": [{"material": "SrTiO₃", "is_an_ordered_model_of_an_alloy": false, "strains_along_the_cell_vectors_in_the_plane_percent": [0.0, 0.0], "principal_strains_in_the_plane_percent": [0.0, 0.0], "strain_along_the_growth_percent": -0.07, "mean_bonds_A": {"Ti–O": 1.955}, "mean_B_O_B_angles_degrees": {"in the plane": 174.8, "across the plane": 172.7}, "electronic_permittivity_r2scan": 5.65, "share_of_exact_exchange": 0.177, "orbitals_of_the_edges_r2scan": {"valence": {"O 2p": 0.995, "Ti 3d": 0.005}, "conduction": {"Ti 3d": 1.0}}, "gap_eV": {"r²SCAN": 2.306, "HSE06": 3.384, "dielectric-dependent hybrid": 3.457, "that hybrid with spin–orbit coupling": 3.447}, "structure_before_relaxing_A": {"symbols": ["O", "O", "O", "O", "O", "O", "O", "O", "O", "O", "O", "O", "Ti", "Ti", "Ti", "Ti", "Sr", "Sr", "Sr", "Sr"], "cell": [[5.524, 0.0, 0.0], [0.0, 5.524, 0.0], [0.0, 0.0, 7.812]], "positions": [[1.2429, 1.5191, -0.195303], [4.0049, 1.2429, 0.195303], [1.5191, 4.2811, -0.195303], [4.2811, 4.0049, 0.195303], [0.276196, 0.0, 1.953], [2.485804, 2.762, 1.953], [1.2429, 1.5191, 4.101303], [4.0049, 1.2429, 3.710697], [1.5191, 4.2811, 4.101303], [4.2811, 4.0049, 3.710697], [-0.276196, 0.0, 5.859], [3.038196, 2.762, 5.859], [0.0, 0.0, 0.0], [2.762, 2.762, 0.0], [0.0, 0.0, 3.906], [2.762, 2.762, 3.906], [2.762, 0.0, 1.953], [0.0, 2.762, 1.953], [2.762, 0.0, 5.859], [0.0, 2.762, 5.859]]}, "structure_after_relaxing_A": {"symbols": ["O", "O", "O", "O", "O", "O", "O", "O", "O", "O", "O", "O", "Ti", "Ti", "Ti", "Ti", "Sr", "Sr", "Sr", "Sr"], "cell": [[5.524, 0.0, 0.0], [0.0, 5.524, 0.0], [0.0, 0.0, 7.806598]], "positions": [[1.380011, 1.382032, 7.718395], [4.142011, 1.379968, 0.088204], [1.381989, 4.144032, 7.718395], [4.143989, 4.141968, 0.088204], [0.123908, 0.000296, 1.95165], [2.638092, 2.762296, 1.95165], [1.380011, 1.382032, 3.991503], [4.142011, 1.379968, 3.815095], [1.381989, 4.144032, 3.991503], [4.143989, 4.141968, 3.815095], [5.400092, -0.000296, 5.854949], [2.885908, 2.761704, 5.854949], [0.0, -0.0, -0.0], [2.762, 2.762, -0.0], [0.0, -0.0, 3.903299], [2.762, 2.762, 3.903299], [2.764419, -0.000317, 1.95165], [-0.002419, 2.761683, 1.95165], [2.759581, 0.000317, 5.854949], [0.002419, 2.762317, 5.854949]]}}, {"material": "Ba₀.₅Pb₀.₅TiO₃", "is_an_ordered_model_of_an_alloy": true, "strains_along_the_cell_vectors_in_the_plane_percent": [-1.46, -1.46], "principal_strains_in_the_plane_percent": [-1.46, -1.46], "strain_along_the_growth_percent": 1.21, "mean_bonds_A": {"Ti–O": 1.971}, "mean_B_O_B_angles_degrees": {"in the plane": 179.4, "across the plane": 180.0}, "electronic_permittivity_r2scan": 6.72, "share_of_exact_exchange": 0.149, "orbitals_of_the_edges_r2scan": {"valence": {"O 2p": 0.739, "Pb 6s": 0.26}, "conduction": {"Ti 3d": 0.998}}, "gap_eV": {"r²SCAN": 1.756, "HSE06": 2.552, "dielectric-dependent hybrid": 2.501, "that hybrid with spin–orbit coupling": 2.465}, "structure_before_relaxing_A": {"symbols": ["O", "O", "O", "O", "O", "O", "O", "O", "O", "O", "O", "O", "Ti", "Ti", "Ti", "Ti", "Ba", "Pb", "Ba", "Pb"], "cell": [[5.524, 0.0, 0.0], [0.0, 5.524, 0.0], [0.0, 0.0, 7.999412]], "positions": [[1.2429, 1.5191, -0.199962], [4.0049, 1.2429, 0.199962], [1.5191, 4.2811, -0.199962], [4.2811, 4.0049, 0.199962], [0.276232, 0.0, 1.999853], [2.485768, 2.762, 1.999853], [1.2429, 1.5191, 4.199668], [4.0049, 1.2429, 3.799744], [1.5191, 4.2811, 4.199668], [4.2811, 4.0049, 3.799744], [-0.276232, 0.0, 5.999559], [3.038232, 2.762, 5.999559], [0.0, 0.0, 0.0], [2.762, 2.762, 0.0], [0.0, 0.0, 3.999706], [2.762, 2.762, 3.999706], [2.762, 0.0, 1.999853], [0.0, 2.762, 1.999853], [2.762, 0.0, 5.999559], [0.0, 2.762, 5.999559]]}, "structure_after_relaxing_A": {"symbols": ["O", "O", "O", "O", "O", "O", "O", "O", "O", "O", "O", "O", "Ti", "Ti", "Ti", "Ti", "Ba", "Pb", "Ba", "Pb"], "cell": [[5.524, 0.0, 0.0], [0.0, 5.524, 0.0], [0.0, 0.0, 8.024767]], "positions": [[1.37416, 1.387846, 8.024655], [4.149729, 1.387726, 0.000211], [1.374271, 4.136274, 8.024557], [4.14984, 4.136154, 0.000113], [0.000248, -8.2e-05, 2.006192], [2.761633, 2.762015, 2.006192], [1.37416, 1.387846, 4.012496], [4.149729, 1.387726, 4.012173], [1.374271, 4.136274, 4.012594], [4.14984, 4.136154, 4.012271], [5.523752, 8.2e-05, 6.018575], [2.762367, 2.761985, 6.018575], [-0.0, 0.0, 0.0], [2.762, 2.762, 0.0], [-0.0, 0.0, 4.012384], [2.762, 2.762, 4.012384], [2.762056, -6e-06, 2.006192], [0.000102, 2.761954, 2.006192], [2.761944, 6e-06, 6.018575], [-0.000102, 2.762046, 6.018575]]}}], "superlattice": {"thicknesses_A": {"Ba₀.₅Pb₀.₅TiO₃": 22.1, "SrTiO₃": 25.4}, "atoms_held": [1, 3, 6, 8, 11, 14, 17, 20, 23, 26, 29, 31, 34, 36, 39, 42, 45, 48, 51, 53, 56, 59, 63, 66, 70, 73, 76, 79, 82, 85, 89, 92, 95, 98, 102, 105, 108, 111, 115, 118], "structure_before_relaxing_A": {"symbols": ["O", "O", "O", "O", "O", "O", "O", "O", "O", "O", "O", "O", "O", "O", "O", "O", "O", "O", "O", "O", "O", "O", "O", "O", "O", "O", "O", "O", "O", "O", "O", "O", "O", "Ti", "Ti", "Ti", "Ti", "Ti", "Ti", "Ti", "Ti", "Ti", "Ti", "Ti", "Ba", "Ba", "Ba", "Pb", "Pb", "Pb", "Ba", "Ba", "Pb", "Pb", "Pb", "O", "O", "O", "O", "O", "O", "O", "O", "O", "O", "O", "O", "O", "O", "O", "O", "O", "O", "O", "O", "O", "O", "O", "O", "O", "O", "O", "O", "O", "O", "O", "O", "O", "O", "O", "O", "O", "O", "O", "Ti", "Ti", "Ti", "Ti", "Ti", "Ti", "Ti", "Ti", "Ti", "Ti", "Ti", "Ti", "Ti", "Sr", "Sr", "Sr", "Sr", "Sr", "Sr", "Sr", "Sr", "Sr", "Sr", "Sr", "Sr", "Sr"], "cell": [[5.524, 0.0, 0.0], [0.0, 5.524, 0.0], [0.0, 0.0, 47.439553]], "positions": [[1.37416, 1.387846, 47.439441], [1.37416, 1.387846, 8.024655], [1.37416, 1.387846, 16.049422], [4.149729, 1.387726, 8.024978], [4.149729, 1.387726, 16.049745], [1.374271, 4.136274, 47.439343], [1.374271, 4.136274, 8.024557], [1.374271, 4.136274, 16.049324], [4.14984, 4.136154, 8.02488], [4.14984, 4.136154, 16.049647], [0.000248, 5.523918, 2.006192], [0.000248, 5.523918, 10.030959], [0.000248, 5.523918, 18.055726], [2.761633, 2.762015, 2.006192], [2.761633, 2.762015, 10.030959], [2.761633, 2.762015, 18.055726], [1.37416, 1.387846, 4.012496], [1.37416, 1.387846, 12.037263], [1.37416, 1.387846, 20.06203], [4.149729, 1.387726, 4.012173], [4.149729, 1.387726, 12.03694], [4.149729, 1.387726, 20.061707], [1.374271, 4.136274, 4.012594], [1.374271, 4.136274, 12.037361], [1.374271, 4.136274, 20.062128], [4.14984, 4.136154, 4.012271], [4.14984, 4.136154, 12.037038], [4.14984, 4.136154, 20.061805], [5.523752, 8.2e-05, 6.018575], [5.523752, 8.2e-05, 14.043342], [2.762367, 2.761985, 6.018575], [2.762367, 2.761985, 14.043342], [2.762367, 2.761985, 22.068109], [0.0, 0.0, -0.0], [0.0, 0.0, 8.024767], [0.0, 0.0, 16.049534], [2.762, 2.762, 8.024767], [2.762, 2.762, 16.049534], [0.0, 0.0, 4.012384], [0.0, 0.0, 12.037151], [0.0, 0.0, 20.061918], [2.762, 2.762, 4.012384], [2.762, 2.762, 12.037151], [2.762, 2.762, 20.061918], [2.762056, 5.523994, 2.006192], [2.762056, 5.523994, 10.030959], [2.762056, 5.523994, 18.055726], [0.000102, 2.761954, 2.006192], [0.000102, 2.761954, 10.030959], [0.000102, 2.761954, 18.055726], [2.761944, 6e-06, 6.018575], [2.761944, 6e-06, 14.043342], [5.523898, 2.762046, 6.018575], [5.523898, 2.762046, 14.043342], [5.523898, 2.762046, 22.068109], [1.380011, 1.382032, 23.931555], [1.380011, 1.382032, 31.738153], [1.380011, 1.382032, 39.544751], [4.142011, 1.379968, 24.107962], [4.142011, 1.379968, 31.91456], [4.142011, 1.379968, 39.721158], [4.142011, 1.379968, 0.088204], [1.381989, 4.144032, 23.931555], [1.381989, 4.144032, 31.738153], [1.381989, 4.144032, 39.544751], [4.143989, 4.141968, 24.107962], [4.143989, 4.141968, 31.91456], [4.143989, 4.141968, 39.721158], [4.143989, 4.141968, 0.088204], [0.123908, 0.000296, 25.971408], [0.123908, 0.000296, 33.778006], [0.123908, 0.000296, 41.584604], [2.638092, 2.762296, 25.971408], [2.638092, 2.762296, 33.778006], [2.638092, 2.762296, 41.584604], [1.380011, 1.382032, 28.011261], [1.380011, 1.382032, 35.817859], [1.380011, 1.382032, 43.624457], [4.142011, 1.379968, 27.834853], [4.142011, 1.379968, 35.641451], [4.142011, 1.379968, 43.448049], [1.381989, 4.144032, 28.011261], [1.381989, 4.144032, 35.817859], [1.381989, 4.144032, 43.624457], [4.143989, 4.141968, 27.834853], [4.143989, 4.141968, 35.641451], [4.143989, 4.141968, 43.448049], [5.400092, 5.523704, 22.068109], [5.400092, 5.523704, 29.874707], [5.400092, 5.523704, 37.681305], [5.400092, 5.523704, 45.487903], [2.885908, 2.761704, 29.874707], [2.885908, 2.761704, 37.681305], [2.885908, 2.761704, 45.487903], [0.0, 0.0, 24.019758], [0.0, 0.0, 31.826356], [0.0, 0.0, 39.632954], [2.762, 2.762, 24.019758], [2.762, 2.762, 31.826356], [2.762, 2.762, 39.632954], [2.762, 2.762, -0.0], [0.0, 0.0, 27.923057], [0.0, 0.0, 35.729655], [0.0, 0.0, 43.536253], [2.762, 2.762, 27.923057], [2.762, 2.762, 35.729655], [2.762, 2.762, 43.536253], [2.764419, 5.523683, 25.971408], [2.764419, 5.523683, 33.778006], [2.764419, 5.523683, 41.584604], [5.521581, 2.761683, 25.971408], [5.521581, 2.761683, 33.778006], [5.521581, 2.761683, 41.584604], [2.759581, 0.000317, 22.068109], [2.759581, 0.000317, 29.874707], [2.759581, 0.000317, 37.681305], [2.759581, 0.000317, 45.487903], [0.002419, 2.762317, 29.874707], [0.002419, 2.762317, 37.681305], [0.002419, 2.762317, 45.487903]]}, "structure_after_relaxing_A": {"symbols": ["O", "O", "O", "O", "O", "O", "O", "O", "O", "O", "O", "O", "O", "O", "O", "O", "O", "O", "O", "O", "O", "O", "O", "O", "O", "O", "O", "O", "O", "O", "O", "O", "O", "Ti", "Ti", "Ti", "Ti", "Ti", "Ti", "Ti", "Ti", "Ti", "Ti", "Ti", "Ba", "Ba", "Ba", "Pb", "Pb", "Pb", "Ba", "Ba", "Pb", "Pb", "Pb", "O", "O", "O", "O", "O", "O", "O", "O", "O", "O", "O", "O", "O", "O", "O", "O", "O", "O", "O", "O", "O", "O", "O", "O", "O", "O", "O", "O", "O", "O", "O", "O", "O", "O", "O", "O", "O", "O", "O", "Ti", "Ti", "Ti", "Ti", "Ti", "Ti", "Ti", "Ti", "Ti", "Ti", "Ti", "Ti", "Ti", "Sr", "Sr", "Sr", "Sr", "Sr", "Sr", "Sr", "Sr", "Sr", "Sr", "Sr", "Sr", "Sr"], "cell": [[5.524, 0.0, 0.0], [0.0, 5.524, 0.0], [0.0, 0.0, 47.439553]], "positions": [[1.383948, 1.380345, 47.380073], [1.37416, 1.387846, 8.024655], [1.371744, 1.389218, 16.050359], [4.149729, 1.387726, 8.024978], [4.150095, 1.389273, 16.061471], [1.384628, 4.143441, 47.379979], [1.374271, 4.136274, 8.024557], [1.371899, 4.135114, 16.050301], [4.14984, 4.136154, 8.02488], [4.150241, 4.134764, 16.061475], [0.013937, 5.523756, 2.01307], [0.000248, 5.523918, 10.030959], [0.011702, 5.523904, 18.057394], [2.746475, 2.761905, 2.012982], [2.761633, 2.762015, 10.030959], [2.741905, 2.762057, 18.057266], [1.373961, 1.388202, 4.017726], [1.37416, 1.387846, 12.037263], [1.386493, 1.373725, 20.117759], [4.151464, 1.388955, 4.003661], [4.149729, 1.387726, 12.03694], [4.13891, 1.378929, 20.06721], [1.37389, 4.135404, 4.017803], [1.374271, 4.136274, 12.037361], [1.384912, 4.149016, 20.117509], [4.151429, 4.13475, 4.003682], [4.14984, 4.136154, 12.037038], [4.137383, 4.146913, 20.067542], [5.520666, -2e-06, 6.021305], [5.523752, 8.2e-05, 14.043342], [2.766318, 2.761889, 6.021258], [2.762367, 2.761985, 14.043342], [2.806964, 2.762296, 22.037397], [-0.003188, -0.000117, -0.006767], [0.0, 0.0, 8.024767], [-0.001259, 0.000122, 16.056494], [2.762, 2.762, 8.024767], [2.756886, 2.762061, 16.056723], [-0.001687, -0.0001, 4.008929], [0.0, 0.0, 12.037151], [-5.2e-05, 0.000124, 20.081111], [2.755426, 2.761878, 4.008888], [2.762, 2.762, 12.037151], [2.772623, 2.762069, 20.081361], [2.760624, 5.523801, 1.993116], [2.762056, 5.523994, 10.030959], [2.760196, 5.524106, 18.072492], [-0.009993, 2.76188, 2.03538], [0.000102, 2.761954, 10.030959], [-0.002993, 2.762377, 18.028226], [2.762272, -6.7e-05, 6.017418], [2.761944, 6e-06, 14.043342], [5.523768, 2.761896, 6.026709], [5.523898, 2.762046, 14.043342], [5.539068, 2.762497, 22.009253], [1.385536, 1.374099, 23.974118], [1.380011, 1.382032, 31.738153], [1.380261, 1.382093, 39.553767], [4.128198, 1.369709, 24.078182], [4.142011, 1.379968, 31.91456], [4.142263, 1.379457, 39.712408], [4.148995, 1.38379, -0.002991], [1.39065, 4.156166, 23.973904], [1.381989, 4.144032, 31.738153], [1.382972, 4.144226, 39.553781], [4.132944, 4.150698, 24.07829], [4.143989, 4.141968, 31.91456], [4.144913, 4.141451, 39.712434], [4.149696, 4.138608, -0.002801], [0.086917, 0.00024, 25.964221], [0.123908, 0.000296, 33.778006], [0.098603, -0.000441, 41.584312], [2.669802, 2.762413, 25.964164], [2.638092, 2.762296, 33.778006], [2.665677, 2.761527, 41.584295], [1.382275, 1.378623, 27.992383], [1.380011, 1.382032, 35.817859], [1.38411, 1.378641, 43.592369], [4.144584, 1.384024, 27.845478], [4.142011, 1.379968, 35.641451], [4.145148, 1.381196, 43.478221], [1.377356, 4.140743, 27.992413], [1.381989, 4.144032, 35.817859], [1.381391, 4.141465, 43.592334], [4.139583, 4.145267, 27.845585], [4.143989, 4.141968, 35.641451], [4.142569, 4.14417, 43.478134], [5.467823, 5.524414, 22.037198], [5.408578, 5.524093, 29.872748], [5.400092, 5.523704, 37.681305], [5.463569, 5.52341, 45.489354], [2.876017, 2.76205, 29.872694], [2.885908, 2.761704, 37.681305], [2.824329, 2.761495, 45.489269], [0.006556, 0.000703, 24.013572], [0.0, 0.0, 31.826356], [-0.00241, -0.000205, 39.631513], [2.76552, 2.762701, 24.014453], [2.762, 2.762, 31.826356], [2.765482, 2.761798, 39.631491], [2.764906, 2.761883, -0.006994], [-0.004801, 0.000132, 27.918899], [0.0, 0.0, 35.729655], [0.005934, -0.000731, 43.534122], [2.76368, 2.762147, 27.919035], [2.762, 2.762, 35.729655], [2.759439, 2.761279, 43.534046], [2.759819, 5.524366, 25.964673], [2.764419, 5.523683, 33.778006], [2.763971, 5.523522, 41.584573], [5.523073, 2.762327, 25.95343], [5.521581, 2.761683, 33.778006], [5.523776, 2.761517, 41.587073], [2.762157, 0.000522, 22.055273], [2.758705, 1e-06, 29.869728], [2.759581, 0.000317, 37.681305], [2.76588, -0.000559, 45.479553], [0.002534, 2.761988, 29.868412], [0.002419, 2.762317, 37.681305], [0.001935, 2.761467, 45.501388]]}}, "run_times": ["r²SCAN relaxation of a strained layer in the DFT code, 2 runs (20 atoms): 23 to 38 s each on 16 vCPUs (AMD EPYC).", "r²SCAN bands and permittivity of a strained layer in the DFT code (20 atoms): 263 s on 16 vCPUs (AMD EPYC).", "r²SCAN, HSE06, dielectric-dependent hybrid and spin–orbit levels of a strained layer in the DFT code, 2 runs (20 atoms): 81 to 130 s each on 16 vCPUs (AMD EPYC).", "r²SCAN relaxation of a strained layer in the DFT code, 2 runs (20 atoms): 26 to 40 s each on 16 vCPUs (AMD EPYC).", "r²SCAN bands and permittivity of a strained layer in the DFT code (20 atoms): 89 s on 16 vCPUs (AMD EPYC).", "r²SCAN relaxation of the superlattice (120 atoms): 181 s on 16 vCPUs (AMD EPYC)."]}